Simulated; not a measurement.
{"formula": "Cr2As", "space_group": "P4/nmm", "property": "Raman spectrum", "method": {"name": "harmonic modes at Γ, from force constants by displacements in r²SCAN", "program": "The DFT code, with our own scripts for the modes and their symmetries", "known_error": "In our tests on 8 metals, half of 23 measured Raman lines were met within 2.1%, but three were 13 to 15% off."}, "notes": ["Only a few kinds of bond are examined in naming a mode's motion, so it may also stretch others.", "The lines' areas aren't calculated.", "The magnetic order has less symmetry than the atoms, and the modes are averaged over its domains, so any splitting that it causes is left out.", "Scattering by magnons is left out.", "The k-points can move a metal's low modes far: in our tests a denser mesh raised one by half in one metal, and made a large imaginary one real in another.", "The remaining notes are on the crystal's structure and ground state.", "r²SCAN puts the magnetic metals Cr, Fe and Co too low in energy beside many of their compounds, so one that has been made can seem unstable, most of all where that element is among its competing phases.", "A non-collinear magnetic order, of which none was calculated, may be lower.", "r²SCAN can give a metal moments that are too large, or that the real one lacks, and can choose the wrong order.", "r²SCAN's large moments on Cr made several metals' volumes over 5% too large in our tests."], "caution": "Some of these results are doubtful; see the notes after them.", "structure": {"origin_choice": 2, "cell": {"a": 3.795, "c": 6.491}, "sites": [["Cr", "2a", 0.75, 0.25, 0], ["Cr", "2c", 0.25, 0.25, 0.3376], ["As", "2c", 0.25, 0.25, 0.7251]], "relaxed_in": "r²SCAN", "starting_structure": "a measured one from the Crystallography Open Database"}, "values": {"lines_allowed_by_symmetry": 6, "strongest_line_cm-1": null, "strongest_line_percent_of_area": null, "strongest_line_efficiency_1e-9_per_cm_per_sr": null, "total_efficiency_1e-9_per_cm_per_sr": null, "lines": [{"frequency_cm-1": 102, "symmetry": "Eg", "kinetic_energy_and_motion": "Cr 50%, As 50%"}, {"frequency_cm-1": 158, "symmetry": "A1g", "kinetic_energy_and_motion": "Cr 56%, As 44%"}, {"frequency_cm-1": 159, "symmetry": "Eg", "kinetic_energy_and_motion": "Cr 80%, As 20%"}, {"frequency_cm-1": 226, "symmetry": "B1g", "kinetic_energy_and_motion": "Cr 100%"}, {"frequency_cm-1": 227, "symmetry": "A1g", "kinetic_energy_and_motion": "As 56%, Cr 44%"}, {"frequency_cm-1": 237, "symmetry": "Eg", "kinetic_energy_and_motion": "Cr 70%, As 30%; stretches Cr–As"}], "optical_modes_by_where_symmetry_allows_them": {"Raman": "2A1g + B1g + 3Eg", "infrared": "2A2u + 2Eu"}}, "ground_state": {"method": "r²SCAN", "program": "dft", "energy_above_hull_meV_per_atom": 74, "magnetic_order": "antiferromagnetic"}, "notes_on_the_results": {"notes": ["In r²SCAN the crystal has no gap, so any laser would be in resonance.", "A separate calculation of its harmonic spectrum, by frozen waves, found no imaginary mode at its own wavevectors.", "The remaining notes are on the crystal's structure and ground state.", "Its volume ends 14% larger than in the measured structure from which it began, which is beyond the usual error.", "In its magnetic order, a distortion strains the crystal by up to 1.8% and shifts atoms by up to 0.03 Å, which is averaged out in the structure that is given."]}, "run_times": {"this_property": ["r²SCAN finite-difference Γ-point phonons with their ground state (6 atoms, 972 k-points, spin-polarised): 8.6 min on 16 vCPUs (AMD EPYC)."]}}